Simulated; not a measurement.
{"step": "Nb(Cp)* → Nb(cyclo[CCHCHCHCH])* + H*", "covered_by": "Si*, 24 in the cell, or 15.6 a nm²", "abbreviations": {"Cp": "cyclopentadienyl, C5H5"}, "face": "NbSi₂(10-12)", "about": "Part of a network of reactions for the thermal atomic layer deposition of NbSi2 on itself. The slab was cut from the crystal at rev-vdW-DF2's lattice (a = 4.810, c = 6.607 Å), and is 7.6 Å thick, with its lowest 52% of atoms held and Si outermost. In rev-vdW-DF2 it had the lowest surface energy, by only 1 to 3%, of 24 endings of 6 low-index faces that aren't polar, each in its smallest cell, at chemical potentials midway between those of the film's equilibria with its two neighbouring solids. In rev-vdW-DF2's tests of this slab with Cl, CO and an adatom, a finer k-mesh than the energies' moved an energy of adsorption by up to 0.006 eV (0.5%), a wider cell (where the site was the same) by 0.01 eV (1.0%), and more held layers by 0.03 eV (2.5%), where the percentages are of those energies' mean size.", "method": "Plane-wave PAW DFT in our DFT code. rev-vdW-DF2 made the structures and vibrations, from starts that learned potentials proposed, and r²SCAN+rVV10, optB88-vdW and RPBE are single points on those structures. optB88-vdW is close kin to rev-vdW-DF2, so their agreement shows little. RPBE has no dispersion, so it binds large fragments too weakly, to the slab and to each other. A star marks what is adsorbed. Energies are electronic, with no zero-point energy unless they say so. PET-MAD ran with D3 dispersion. The slab is Nb27Si60, with its lowest 45 atoms held, in a cell of 1.53 nm² by 27.5 Å, with a dipole correction. Its k-mesh is 2×2 shifted for structures and 3×3 shifted for energies, which are extrapolated from a Gaussian smearing of 0.2 eV. Each energy had a search for lower electronic states. rev-vdW-DF2's also tested for a magnet, and the other methods have spin only where it found one. In a bond or a structure the slab's atoms are marked (s) and the layer's (l), and z is from the slab's highest atom under the layer alone. Atoms count as bonded within 1.22 times the sum of their covalent radii plus 0.1 Å, and hollows of different stacking aren't told apart. Wavenumbers are with the slab held still, so by the reduced mass the stretch of a bond to one of its atoms is too low, by up to about half where that atom is much the lighter. The layer is held still too, so the stretch of a heavy atom's bond to one of its light atoms can be several times too low. The layer serves as the surface. Its atoms stay near their places in the lowest arrangement found in which all touch the slab, and none of the slab's moves by over about 1.8 Å. Each energy is taken against that layer alone. Whatever the equation names is added to the whole layer. Whether such a layer would form, or last at a process's temperature, isn't tested here. Each reactant and product is at its lowest found, in a cell of its own with the whole layer.", "the_layer_alone_in_rev-vdW-DF2": {"copies_by_their_bonds": {"Si to 1 Nb and 1 Si": 9, "Si to 1 Si": 5, "Si to 1 Nb and 3 Si": 3, "Si to 2 Nb and 1 Si": 2, "Si to 2 Nb and 2 Si": 2, "Si to 2 Nb and 4 Si": 1, "Si to 1 Nb and 2 Si": 1, "Si to 2 Si": 1}, "contacts_of_bonding_length_between_copies": {"Si–Si": 39}, "it_rebuilds_the_face": "It moves atoms of the slab by up to about 0.9 Å."}, "search": "The learned potential PET-MAD began 18 scans and 40 guesses with the bonds half made, and refined the lowest. Another search began from a low pose of Nb(Cp)* that DFT had relaxed, and DFT also tried pulling that apart. DFT tried only the lowest few paths, and a lower one may exist. Moves between sites are taken to be faster than the step.", "known_errors": ["Against 15 barriers of small molecules on Ru, Rh, Ir and NiAl, derived from measurements (three are those of functionals that match molecular beams, one of them RPBE), the mean absolute error was 0.41 eV (46% of the mean size) in rev-vdW-DF2, 0.50 (55%) in r²SCAN+rVV10, 0.35 (39%) in optB88-vdW and 0.16 (18%) in RPBE. On average rev-vdW-DF2 put the 7 from the gas 0.56 eV (77%) too low, the 5 splittings on the surface 0.29 eV (31%) too low and the 3 recombinations 0.28 eV (22%) too high. In rev-vdW-DF2, 29 differences between them of over 0.2 eV (0.87 on average) were 58% off, and 86% had the right sign. So rev-vdW-DF2 missed our pass mark (0.2 eV and 25%, with differences under 50% off and 85% right in sign). RPBE met it. Trends between faces are barely tested. No measured case had a halogen, a precursor or a large ligand, or was on Mo or a silicide.", "In all 26 whole reactions that were checked against tabulated enthalpies (of metal halides, carbonyls and RuO₄), all four methods put the way from the gaseous precursor to the film too far uphill, by a mean 1.6 to 1.9 eV a molecule (47% to 57% of the mean size). Their spread doesn't show this error, and how it's shared among the steps is unknown.", "That check is of clean faces. Among spectators only two values were checked, water's binding among O on Ru and CO's barrier to burning among O on Rh (with 0.44 of a layer, against the measured 0.5), and the mean absolute error was 0.18 eV (20% of the mean size) in rev-vdW-DF2, 0.33 (37%) in r²SCAN+rVV10, 0.18 (21%) in optB88-vdW and 0.27 (30%) in RPBE. These are too few for a pass.", "A lower arrangement may exist. A fragment that is no step's reactant has seldom had such a start.", "Of 161 random states and tops on covered faces, a search twice as long from another seed found one lower by over 0.1 eV for 29 (18%), by 1.12 eV at most, and only a higher one for 25. It found one for 1 of the 2 that had none.", "In 14 random cases with no spin in the narrower cells, VASP's r²SCAN+rVV10 gave the saddles' heights over their two ends within 0.008 eV of this program's on average (1.0% of their mean size), and 0.04 eV at worst."], "outcome": "The top is a saddle that was converged on DFT's forces, with a negative curvature along its mode. DFT relaxations from its two sides gave the structures before and after it. Those could stop at 0.05 eV/Å, so either may be a shelf and no true minimum. The saddle's mode hardly changes the reacting C–H distance, so it's mainly another motion, such as a turn, a slide or an approach to the slab.", "top_above_the_reactants_eV": {"covered": {"rev-vdW-DF2": 1.54, "r²SCAN+rVV10": 1.72, "optB88-vdW": 1.57, "RPBE": 1.61, "range": "0.18 eV, 11% of their mean size (0.18 eV without RPBE)"}, "clean": {"rev-vdW-DF2": 1.55, "r²SCAN+rVV10": 1.67, "optB88-vdW": 1.66, "RPBE": 1.77}}, "rise_of_the_top_from_the_clean_face_eV": {"rev-vdW-DF2": 0.19, "r²SCAN+rVV10": 0.32, "optB88-vdW": 0.17, "RPBE": 0.57, "range": "0.40 eV, 128% of their mean size (0.15 eV without RPBE)", "signs": "agree"}, "rates": {"about": "By transition-state theory, at kT/h over the highest in free energy of the top and the two sides, with no tunnelling, diffusion or count of equivalent paths. Where two fragments meet, a constant is per site, and is to be multiplied by both coverages. The adsorbate's atoms vibrate harmonically on a rigid slab, with imaginary modes and those under 50 cm⁻¹ raised to that, which understates the entropy of what is loosely bound. They leave out the layer's own vibrations and the entropy of its arrangements. The products apart have no energy here, so no rise to them is counted.", "°C": [200, 300, 400], "forward": {"rev-vdW-DF2_zero_point_change_to_the_top_eV": -0.08, "rev-vdW-DF2_prefactor_over_the_top_at_300_°C_per_s": "1.2e+12", "log10_rate_constant_per_s": {"rev-vdW-DF2": [-3.5, -0.8, 1.2], "r²SCAN+rVV10": [-5.4, -2.4, -0.2], "optB88-vdW": [-3.8, -1.0, 0.9], "RPBE": [-4.2, -1.4, 0.7], "range": [1.9, 1.6, 1.4], "range_without_RPBE": [1.9, 1.6, 1.4]}}}, "in_rev-vdW-DF2": {"apart": {"Nb(Cp)*": "Nb to 7 Si", "Nb(cyclo[CCHCHCHCH])*": "Nb to 6 Si; C to 1 Si"}, "along_the_path": {"before": {"eV_against_the_top_on_the_structures_mesh": -1.53, "parting_C4–H5_Å": 1.09, "bonded": "Nb to 7 Si"}, "top": {"eV_against_the_top_on_the_structures_mesh": 0.0, "parting_C4–H5_Å": 1.15, "bonded": "Nb to 7 Si; C to 1 Si"}, "after": {"eV_against_the_top_on_the_structures_mesh": -0.34, "parting_C4–H5_Å": 2.0, "bonded": "Nb to 7 Si; C to 1 Si; H to 1 Si"}}, "at_the_top": {"bonds_to_the_slab_Å": {"Nb1–Si(l)": [2.67, 2.67, 2.68, 2.77], "Nb1–Si(s)": [2.73, 2.88, 3.03], "C4–Si(l)": [2.36]}, "own_bonds_Å": {"Nb1–C2": 2.38, "Nb1–C4": 2.38, "C2–C4": 1.44, "C4–H5": 1.15, "Nb1–C6": 2.44, "C4–C6": 1.44, "Nb1–C8": 2.51, "C6–C8": 1.41, "Nb1–C10": 2.47, "C2–C10": 1.42, "C8–C10": 1.42}, "bader_charge_e": 0.59, "bader_charges_e": {"Nb1": 1.14, "C2": -0.15, "C4": -0.34, "C6": -0.14, "C8": -0.1, "C10": -0.12}, "work_function_eV": {"the_layer_alone": 4.67, "with_it": 4.3}, "wavenumbers_cm-1": "24 107 137 148 197 202 280 310 366 574 610 624 771 801 818 839 851 895 951 1007 1035 1050 1106 1200 1305 1346 1398 1401 2355 3110 3122 3137 3152", "structure_Å": "Nb1 0.00 0.00 2.02; C2 -1.35 -1.19 3.58; H3 -2.33 -1.57 3.28; C4 -0.10 -1.89 3.46; H5 0.20 -2.36 2.45; C6 0.91 -1.04 4.03; H7 1.97 -1.28 4.11; C8 0.29 0.13 4.51; H9 0.79 0.95 5.03; C10 -1.10 0.04 4.24; H11 -1.85 0.78 4.53; Si(s) 0.28 -0.08 -0.84; Si(s) -1.82 -0.88 0.20; Si(s) 0.76 2.15 0.03; Si(l) -2.22 1.42 1.58; Si(l) 1.36 2.28 2.36; Si(l) 2.55 -0.03 1.24; Si(l) 1.02 -2.02 0.42; Si(l) -0.33 -4.19 2.97"}}, "doubts": ["Some of these results are doubtful; see the notes after them."], "notes_on_the_results": {"doubts": ["Nb(Cp)* moves an atom of the slab or the layer by 1.29 Å, so it doesn't simply lie on the face as that was cut.", "In rev-vdW-DF2 3 of 5 starts of Nb(Cp)* didn't stay as they were. The lowest of those moved an atom of the surface by 1.8 Å, 0.00 eV above the given state.", "Nb(cyclo[CCHCHCHCH])* moves distant atoms of the slab or the layer by up to 0.55 Å, so its energy may include a change of the face itself.", "On a rigid slab the saddle has no imaginary mode, so its lowest one is left out of the rates.", "The top moves an atom of the slab or the layer by 1.27 Å, so it doesn't simply lie on the face as that was cut.", "The top is taken against the reactant's rearranged layer too.", "The layer itself may not last. In rev-vdW-DF2 a structure of it in which a copy rose out of contact with the slab lay 0.68 eV lower, and was set aside."]}, "run_times": ["a search for a fragment's layers with the learned potential PET-MAD (120 atoms): 4,608 s on 16 vCPUs (AMD EPYC).", "anneals by molecular dynamics, and relaxations with a learned potential, and not DFT (111 atoms): 106 s on one shared H100.", "relaxations with a learned potential, and not DFT (111 atoms): 2 s on one shared H100.", "rev-vdW-DF2 relaxation of a slab in our DFT code, 8 runs (111 atoms): 88 to 161 s each on 16 vCPUs (AMD EPYC, Intel Xeon).", "rev-vdW-DF2 single point on a slab in our DFT code, with a search for lower electronic states, 6 runs (111 to 122 atoms): 30 to 546 s each on 16 vCPUs (AMD EPYC, Intel Xeon).", "a search for a fragment's poses with the learned potential PET-MAD (122 atoms): 1,472 s on 16 vCPUs (Intel Xeon).", "a search for a step's saddles with the learned potential PET-MAD, 3 runs (122 atoms): 957 to 2,171 s each on 16 vCPUs (AMD EPYC).", "rev-vdW-DF2 search for a saddle and its ends in our DFT code, with the learned potential PET-MAD choosing the steps, 3 runs (122 atoms): 1,487 to 2,311 s each on 16 vCPUs (AMD EPYC, Intel Xeon).", "r²SCAN+rVV10 single point on a slab in our DFT code, with a search for lower electronic states, 3 runs (111 to 122 atoms): 247 to 578 s each on 16 vCPUs (Intel Xeon).", "optB88-vdW single point on a slab in our DFT code, with a search for lower electronic states, 3 runs (111 to 122 atoms): 97 to 296 s each on 16 vCPUs (AMD EPYC, Intel Xeon).", "RPBE single point on a slab in our DFT code, with a search for lower electronic states, 3 runs (111 to 122 atoms): 89 to 113 s each on 16 vCPUs (AMD EPYC, Intel Xeon).", "rev-vdW-DF2 force constants of an adsorbate by finite differences in our DFT code, 2 runs (122 atoms): 771 to 1,438 s each on 16 vCPUs (AMD EPYC, Intel Xeon)."]}